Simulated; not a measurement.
{"formula": "SrCaPd2In4", "space_group": "Amm2", "property": "electric field gradients and quadrupole couplings", "method": {"name": "r²SCAN", "program": "our DFT code", "known_error": "In our tests on 74 crystals, 83 quadrupole couplings of various elements lay typically 10% from the measured ones, and within 25% four times in five, though small ones can be far off."}, "notes": ["The gradients are for atoms at rest. Vzz is the tensor's principal value of largest size. A coupling is the size of eQVzz/h, for the isotope's tabulated quadrupole moment Q (Stone, IAEA, INDC(NDS)-0833, 2021). A site's number counts its element's sites in the structure's order.", "Spin–orbit coupling is left out, which can move the gradients at and beside In. In our tests it moved some heavy elements' by next to nothing, and Bi's in Bi₂Se₃ by over half."], "caution": "Some of these results are doubtful; see the notes after them.", "values": {"sites": {"Sr": {"Vzz_1e21_V_per_m2": 4.65, "asymmetry": 0.44, "isotope": "87Sr", "quadrupole_coupling_size_MHz": 34.3, "highest_NQR_line_MHz": 5.62}, "Ca": {"Vzz_1e21_V_per_m2": 2.64, "asymmetry": 0.8, "isotope": "43Ca", "quadrupole_coupling_size_MHz": 2.6, "highest_NQR_line_MHz": 0.519}, "Pd1": {"Vzz_1e21_V_per_m2": 8.47, "asymmetry": 0.2, "isotope": "105Pd", "quadrupole_coupling_size_MHz": 135, "highest_NQR_line_MHz": 40.2}, "Pd2": {"Vzz_1e21_V_per_m2": 5.77, "asymmetry": 0.67, "isotope": "105Pd", "quadrupole_coupling_size_MHz": 92.1, "highest_NQR_line_MHz": 25.7}, "In1": {"Vzz_1e21_V_per_m2": 7.59, "asymmetry": 0.63, "Vzz_axis": "at 65° to its shortest bond (to Pd)", "isotope": "115In", "quadrupole_coupling_size_MHz": 142, "highest_NQR_line_MHz": 22.9}, "In2": {"Vzz_1e21_V_per_m2": 9.15, "asymmetry": 0.22, "Vzz_axis": "along c", "isotope": "115In", "quadrupole_coupling_size_MHz": 171, "highest_NQR_line_MHz": 28.4}}}, "structure": {"cell": {"a": 7.868, "b": 4.522, "c": 10.635}, "sites": [["Sr", "2a", 0, 0, 0], ["Ca", "2b", 0.5, 0, 0.1268], ["Pd", "2a", 0, 0, 0.2815], ["Pd", "2b", 0.5, 0, 0.8465], ["In", "4c", 0.2006, 0, 0.7111], ["In", "4c", 0.3078, 0, 0.4138]], "relaxed_in": "r²SCAN", "starting_structure": "a calculated one from the Open Quantum Materials Database"}, "ground_state": {"method": "r²SCAN", "program": "our DFT code", "energy_above_hull_meV_per_atom": 4, "magnetic_order": "none"}, "notes_on_the_results": {"notes": ["By Löwdin's projections, In1's p orbital along the axis of Vzz holds 0.68 electrons, and the two across it 0.75 each on average; In2's p orbital along the axis of Vzz holds 0.69 electrons, and the two across it 0.77 each on average. These counts move charge from anions to cations, so they compare only between sites with like neighbours, and to about 0.03 electron. In our tests an imbalance of under 0.2 electron followed the gradient poorly.", "The gradient at Pd1 and Pd2 is what is left of large parts that cancel. In our repeats of gradients over 0.3 × 10²¹ V/m² that passed our other checks, our DFT code's and VASP's sizes differed by over a quarter at 3 of 36 sites of Pd and 12 of 55 of Pt.", "At Sr, Ca, Pd1 and Pd2, a coarser mesh of k-points may change the gradient by up to a quarter, or by 0.04 × 10²¹ V/m² where it is small.", "Where the asymmetry is near 1, Vzz's sign and axis say little."]}, "run_times": {"this_property": ["Our DFT code, r²SCAN single point with electric field gradients, 2 runs (8 atoms): 22 s (960 k-points) and 36 s (2,240 k-points) on 16 vCPUs (AMD EPYC).", "Our DFT code, r²SCAN single point (8 atoms, 540 k-points): 49 s on 4 vCPUs (AMD EPYC).", "Together these used 19 vCPU-minutes."]}}